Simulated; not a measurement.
{"formula": "MnTi2F9", "space_group": "C2/m", "property": "phonon spectrum", "method": {"name": "harmonic phonons by finite displacements in r²SCAN+U", "program": "Our DFT code for the forces and phonopy 4.13 for the dynamical matrices, with our own scripts for the force constants, their interpolation and the sums", "known_error": "In our tests of r²SCAN, 11 of 136 crystals with a measured structure had an imaginary mode, and in 7 crystals whose lowest mode was at 20i to 73i cm⁻¹, VASP's lay within 9 cm⁻¹ of it. Those tests had phonopy's usual interpolation, and not this one, which hasn't been tested against measurement. It's least sure for the softest sound waves, which it can make too stiff or too soft, above all in layers, chains or molecules."}, "notes": ["The force constants are from frozen waves at 6 distinct wavevectors, on a superlattice that is at least 11 Å across.", "The electrons are smeared by 0.15 eV, which weakens any anomaly that comes from the Fermi surface.", "The zone's boundary is listed only where a wave doubles the cell.", "r²SCAN can invent an imaginary mode in a magnetic metal: in our test it gave a stable ferromagnet (hcp Co) a large one, in two programs.", "The k-points can move a metal's low modes far: in our tests a denser mesh raised one by half in one metal, and made a large imaginary one real in another.", "A negative frequency is an imaginary one.", "Wavevectors q are in the reciprocal axes of the conventional cell.", "The remaining notes are on the crystal's structure and ground state.", "r²SCAN+U can choose the wrong magnetic order, or give one to a crystal that really has none.", "With a U, an order of the d orbitals can distort a crystal far more than it really does."], "caution": "Some of these results are doubtful; see the notes after them.", "structure": {"cell": {"a": 9.662, "b": 5.588, "c": 6.89, "beta": 90.1}, "sites": [["Mn", "2a", 0, 0, 0], ["Ti", "4i", 0.3328, 0, 0.6658], ["F", "2d", 0, 0.5, 0.5], ["F", "4f", 0.25, 0.25, 0.5], ["F", "4i", 0.1736, 0, 0.8148], ["F", "8j", 0.0841, 0.2594, 0.1824]], "relaxed_in": "r²SCAN+U (U = 1.7 eV on Mn and 1.4 eV on Ti)", "starting_structure": "a calculated one, made by putting other elements into a structure from the Materials Project or the Crystallography Open Database and relaxing it with the learned potential PET-OMat"}, "values": {"has_imaginary_modes": true, "most_imaginary_frequency_cm-1": -177, "most_imaginary_at": "Γ", "highest_frequency_cm-1": 689, "optical_frequencies_at_gamma_cm-1": [-177, 34, 55, 58, 72, 81, 85, 142, 145, 166, 166, 176, 203, 204, 211, 211, 252, 258, 258, 289, 303, 310, 310, 321, 346, 438, 480, 489, 512, 535, 536, 553, 686], "frequencies_at_zone_boundary_cm-1": {"q = (1, 0, 1/2)": [-117, 46, 61, 69, 78, 90, 101, 105, 111, 142, 143, 158, 160, 171, 187, 190, 202, 202, 208, 212, 223, 252, 261, 309, 323, 327, 354, 371, 404, 479, 493, 504, 535, 535, 589, 654], "q = (0, 0, 1/2)": [-37, -35, -35, 87, 88, 92, 100, 101, 107, 115, 150, 152, 162, 162, 172, 174, 198, 208, 223, 252, 263, 266, 283, 286, 325, 335, 336, 355, 439, 478, 500, 511, 518, 527, 549, 689], "q = (1/2, 1/2, 0)": [-35, 87, 90, 95, 99, 101, 124, 129, 139, 152, 154, 157, 157, 166, 184, 196, 209, 212, 212, 223, 224, 251, 263, 290, 334, 347, 368, 371, 384, 426, 506, 518, 527, 545, 567, 666], "q = (1, 0, 0)": [-35, 51, 81, 92, 97, 101, 102, 120, 131, 142, 148, 152, 155, 159, 163, 173, 180, 206, 208, 215, 238, 266, 274, 276, 298, 351, 354, 365, 409, 477, 504, 509, 522, 532, 559, 673], "q = (1/2, 1/2, 1/2)": [39, 60, 66, 80, 96, 102, 105, 112, 139, 155, 160, 162, 163, 179, 196, 197, 203, 208, 215, 224, 239, 239, 285, 294, 320, 344, 360, 362, 397, 429, 500, 529, 539, 544, 569, 658]}, "dispersion_cm-1": {"(ζ, 0, 0)": {"ζ = 0": [-177, 0, 0, 0, 34, 55, 58, 72, 81, 85, 142, 145, 166, 166, 176, 203, 204, 211, 211, 252, 258, 258, 289, 303, 310, 310, 321, 346, 438, 480, 489, 512, 535, 536, 553, 686], "ζ = 1/2*": [-88, -10, 59, 65, 68, 80, 99, 101, 108, 116, 137, 155, 171, 173, 174, 191, 195, 203, 211, 238, 240, 254, 259, 285, 301, 338, 345, 356, 425, 478, 499, 506, 525, 534, 570, 670], "ζ = 1": [-35, 51, 81, 92, 97, 101, 102, 120, 131, 142, 148, 152, 155, 159, 163, 173, 180, 206, 208, 215, 238, 266, 274, 276, 298, 351, 354, 365, 409, 477, 504, 509, 522, 532, 559, 673]}, "(0, ζ, 0)": {"ζ = 0": [-177, 0, 0, 0, 34, 55, 58, 72, 81, 85, 142, 145, 166, 166, 176, 203, 204, 211, 211, 252, 258, 258, 289, 303, 310, 310, 321, 346, 438, 480, 489, 512, 535, 536, 553, 686], "ζ = 1/2*": [48, 48, 67, 88, 99, 117, 120, 131, 133, 147, 151, 155, 155, 165, 182, 192, 198, 212, 216, 232, 241, 273, 279, 288, 329, 329, 357, 371, 387, 426, 503, 525, 532, 547, 560, 666], "ζ = 1": [-35, 51, 81, 92, 97, 101, 102, 120, 131, 142, 148, 152, 155, 159, 163, 173, 180, 206, 208, 215, 238, 266, 274, 276, 298, 351, 354, 365, 409, 477, 504, 509, 522, 532, 559, 673]}, "(0, 0, ζ)": {"ζ = 0": [-177, 0, 0, 0, 34, 55, 58, 72, 81, 85, 142, 145, 166, 166, 176, 203, 204, 211, 211, 252, 258, 258, 289, 303, 310, 310, 321, 346, 438, 480, 489, 512, 535, 536, 553, 686], "ζ = 1/4*": [-20, 11, 18, 27, 57, 58, 79, 83, 97, 99, 127, 151, 168, 171, 179, 192, 194, 201, 216, 257, 260, 264, 273, 288, 313, 326, 327, 354, 438, 479, 497, 509, 530, 530, 551, 687], "ζ = 1/2": [-37, -35, -35, 87, 88, 92, 100, 101, 107, 115, 150, 152, 162, 162, 172, 174, 198, 208, 223, 252, 263, 266, 283, 286, 325, 335, 336, 355, 439, 478, 500, 511, 518, 527, 549, 689]}}, "density_of_states": {"bin_width_cm-1": 40, "percent_of_modes": [2, 7, 12, 11, 13, 9, 8, 5, 7, 3, 3, 2, 5, 7, 2, 0, 3, 0], "percent_imaginary": 1.4}, "mean_frequency_cm-1": null, "zero_point_energy_meV_per_atom": null, "vibrational_entropy_J_per_K_mol_atoms": null, "isochoric_heat_capacity_J_per_K_mol_atoms": null}, "ground_state": {"method": "r²SCAN+U", "program": "our DFT code", "energy_above_hull_meV_per_atom": 30, "magnetic_order": "ferromagnetic", "kind_of_order_is_decided_in_this_method": false}, "notes_on_the_results": {"notes": ["For the interpolation, each force constant is shared among its pair's periodic images, with weights that fall as the seventh power of their distance, and the shares are then adjusted to meet Born and Huang's conditions of rotational invariance and zero stress. That leaves the modes at the superlattice's own wavevectors as they were calculated.", "The imaginary modes weren't calculated again with more k-points, although too few can make one where the bands are steep.", "There are imaginary modes at 5 of the 6 wavevectors that were calculated. The lowest calculated mode is 177i cm⁻¹ at Γ. It has 91% of its kinetic energy on F. F moves furthest. So the crystal, as calculated, would distort at 0 K, unless zero-point motion prevents it. Heat can make such a structure stable, which harmonic phonons can't show.", "The sums over the modes don't count as values, since they need every mode to be real. With every imaginary mode, which is 1.4% of all, taken as a real one of the same size, the sums over the zone give a mean frequency of 260 cm⁻¹, a zero-point energy of 48.3 meV per atom, and at 298 K an entropy of 27.2 and a heat capacity of 21.3 J/(K·mol of atoms). The lowest gap in the spectrum runs from 480 to 489 cm⁻¹.", "It's calculated as a metal, without LO–TO splitting, so if the real crystal has a gap, the top of each band of modes may be too low.", "The forces are those of its calculated ferromagnetic order at 0 K.", "Its d or f orbitals are ordered, and how its modes split depends on which of their states the search found.", "The dispersion's lines are in the reciprocal axes of the conventional cell, and run from Γ up to the wave that doubles the primitive cell. A point with * is interpolated, which is least sure for the lowest branches, and can make a real mode imaginary, or an imaginary one real.", "The remaining notes are on the crystal's structure and ground state.", "The crystal's structure is within 0.1 Å of space group P-3m1.", "The crystal's relaxation began in space group P-3m1 with 12 atoms in the primitive cell, and didn't keep that symmetry.", "The magnetic order is undecided, since the lowest states are too close to rank with confidence.", "The crystal comes out as a metal with its U, which suits insulators: a U favours moments, and an order of charges or orbitals that would open a gap can be missed."]}, "run_times": {"this_property": ["Our DFT code, r²SCAN+U single point, 104 runs (spin-polarised): from 22 s (12 atoms, 384 k-points) to 3.7 min (24 atoms, 192 k-points) on 16 vCPUs, summing to 4.3 h.", "phonopy, phonon spectrum and thermal properties from given force constants (12 atoms): 2 s on 4 vCPUs (AMD EPYC).", "phonopy, phonon spectrum and thermal properties from given force constants (12 atoms): 2 s on 1 vCPU (Intel Xeon).", "phonopy, phonon density of states from given force constants (12 atoms): 1 s on 1 vCPU (Intel Xeon).", "phonopy, phonon dispersion from given force constants (12 atoms): 1 s on 1 vCPU (Intel Xeon).", "Together these used 69 vCPU-hours."]}}